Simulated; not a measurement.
{"formula": "Ti4GeSi3", "space_group": "P2_1/m", "property": "relaxed structure and formation energy", "method": {"name": "r²SCAN", "program": "dft", "known_error": "On alloys and other crystals with few anions or none in our tests, it missed measured formation enthalpies by 0.05 eV per atom and volumes by 1.5% on average. Its competing phases and elements may have used one too. Put on one zero, their energies agreed within 0.13 meV per atom in nine of ten, but about one magnetic run in fifty ended in another state."}, "notes": ["A learned potential took the relaxation's first steps, and DFT finished it. No distortion of lower symmetry was looked for, except any that an order of spins or orbitals brings, so the crystal may be unstable against one.", "The hull is built from a list of measured and predicted phases of these elements, in the same method. Most of those were relaxed by a learned potential and then loosely by DFT, which in a few left the potential's cell as it was.", "In our tests the cohesive energies of 22 transition metals missed by 0.4 eV per atom on average, and a compound carries its elements' errors in proportion.", "The states at the Fermi level are averaged over about 0.1 eV.", "A label such as Ti1 counts that element's sites, in the structure's order.", "The formation energy is relative to ω-Ti (lower in r²SCAN than its usual form), diamond Ge and diamond Si.", "Our list of phases has no other structure of this formula, so none was compared."], "values": {"formation_energy_eV_per_atom": -0.748, "energy_above_hull_meV_per_atom": 14, "cohesive_energy_eV_per_atom": 5.33, "band_gap_eV": 0.0, "states_at_fermi_level_per_eV_per_atom": 0.23, "unenhanced_sommerfeld_coefficient_mJ_per_K2_per_mol_of_atoms": 0.54, "density_g_per_cm3": 4.81, "volume_Å3_per_atom": 15.03, "magnetic_order": "none", "dimensions_of_bonding": 3, "is_polar": false, "nearest_neighbours_Å": {"Si–Si": 2.39, "Ge–Si": 2.47, "Ti–Si": 2.55, "Ti–Ge": 2.57}, "neighbours": {"Ti1 and Ti4": "5 Si at 2.55 to 2.85 Å, 2 Ge at 2.61 Å and 7 Ti at 3.13 to 3.45 Å", "Ti2": "6 Si (3 at 2.58, 2 at 2.59 and 1 at 2.73 Å), 1 Ge at 2.83 Å and 8 Ti at 3.20 to 3.53 Å", "Ti3": "2 Ge at 2.57 and 2.75 Å, 5 Si (2 at 2.57, 2 at 2.59 and 1 at 2.77 Å) and 8 Ti at 3.23 to 3.53 Å", "Ge": "2 Si at 2.47 Å and 7 Ti at 2.57 to 2.83 Å", "Si1 and Si2": "2 Si at 2.39 to 2.40 Å and 7 Ti at 2.56 to 2.77 Å", "Si3": "2 Ge at 2.47 Å and 7 Ti at 2.55 to 2.85 Å"}, "shortest_distances_of_other_pairs_Å": {"Ge–Ge": 3.65}, "lowest_mixture_of_other_formulas": [{"formula": "TiSi", "space_group": "Pnma", "share_of_atoms": 0.75, "formation_energy_eV_per_atom": -0.796, "structure_is_from": "the Materials Project"}, {"formula": "Ti5Ge4", "space_group": "Pnma", "share_of_atoms": 0.225, "formation_energy_eV_per_atom": -0.737, "structure_is_from": "the Materials Project"}, {"formula": "Ge", "share_of_atoms": 0.025}], "energy_above_that_mixture_meV_per_atom": 14}, "structure": {"cell": {"a": 5.018, "b": 3.649, "c": 13.133, "beta": 90.07}, "sites": [["Ti", "2e", 0.1252, 0.25, 0.0842], ["Ti", "2e", 0.1288, 0.25, 0.5871], ["Ti", "2e", 0.3662, 0.25, 0.8399], ["Ti", "2e", 0.3715, 0.25, 0.3413], ["Ge", "2e", 0.847, 0.25, 0.7737], ["Si", "2e", 0.6423, 0.25, 0.0223], ["Si", "2e", 0.6446, 0.25, 0.5214], ["Si", "2e", 0.8465, 0.25, 0.2735]], "relaxed_in": "r²SCAN", "before_relaxation": {"source": "an ordered model of a disordered alloy, made by putting other elements into a structure from the Materials Project or the Crystallography Open Database and relaxing it with the learned potential PET-OMat", "space_group": "P2_1/m", "cell": {"a": 5.033, "b": 3.665, "c": 13.231, "beta": 90.02}, "sites": [["Ti", "2e", 0.1251, 0.25, 0.0851], ["Ti", "2e", 0.1294, 0.25, 0.5885], ["Ti", "2e", 0.3642, 0.25, 0.8409], ["Ti", "2e", 0.3722, 0.25, 0.3424], ["Ge", "2e", 0.8444, 0.25, 0.7735], ["Si", "2e", 0.6438, 0.25, 0.022], ["Si", "2e", 0.6468, 0.25, 0.5213], ["Si", "2e", 0.8456, 0.25, 0.2734]]}}, "notes_on_the_results": {"notes": ["No lower state came from starting with parallel spins.", "It has no gap, as the valence and conduction bands overlap, by at least 0.42 eV."]}, "run_times": {"relaxation_and_ground_state": ["The learned potential PET-MAD, first guess at the structure, which DFT may not use (16 atoms): 10 s on 4 vCPUs (Intel Xeon).", "r²SCAN single point, 4 runs (16 atoms): from 14 s (140 k-points, light settings) to 27 s (140 k-points, spin-polarised, light settings) on 4 vCPUs (Intel Xeon 6975P-C), summing to 84 s.", "r²SCAN single point (16 atoms, 360 k-points): 10 s on 16 vCPUs (AMD EPYC).", "r²SCAN relaxation (16 atoms, 160 k-points, 6 steps): 4 s on one H100 GPU.", "r²SCAN single point with band energies, 2 runs (16 atoms, 192 k-points): 7 s (bands at 37 k-points) and 14 s (bands at 266 k-points) on 16 vCPUs (AMD EPYC).", "r²SCAN single point with band energies (16 atoms, 192 k-points, bands at 45 k-points): 21 s on 4 vCPUs (Intel Xeon 6975P-C).", "Together these used 16 vCPU-minutes and 4 s of an H100."]}}